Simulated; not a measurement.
{"formula": "CaMgCu", "space_group": "P2_1/c", "property": "plasma frequency and Fermi velocity", "method": {"name": "r²SCAN", "program": "The DFT code and BoltzTraP2 26.3.1", "known_error": "In our tests on 28 metals, its plasma frequencies missed the measured ones by 13% in the median and were mostly too high, most of all in the magnets Fe and FeSn, at 1.7 and 2.6 times the measured."}, "notes": ["BoltzTraP2 interpolated the bands from 4244 irreducible k-points. The sums over the Fermi surface are at 300 K, without spin–orbit coupling. The plasma frequency is Drude's, unscreened. All electrons are taken to have one mean free path λ, which isn't calculated. Correlations that make electrons heavier are left out."], "structure": {"cell": {"a": 6.482, "b": 5.716, "c": 7.986, "beta": 111.13}, "sites": [["Ca", "4e", 0.1648, 0.1074, 0.3681], ["Mg", "4e", 0.4178, 0.61, 0.3036], ["Cu", "4e", 0.1764, 0.5999, 0.525]], "relaxed_in": "r²SCAN", "starting_structure": "a calculated one from the Alexandria database"}, "values": {"plasma_frequency_eV": 3.98, "rms_fermi_velocity_1e5_m_per_s": 5.24, "resistivity_times_mean_free_path_1e-16_ohm_m2": 17.6, "lowest_plasma_frequency_eV": 3.58, "highest_plasma_frequency_eV": 4.56, "resistivity_times_mean_free_path_along_best_axis_1e-16_ohm_m2": 14.3, "resistivity_times_mean_free_path_along_worst_axis_1e-16_ohm_m2": 20.6}, "ground_state": {"method": "r²SCAN", "program": "dft", "energy_above_hull_meV_per_atom": 17, "magnetic_order": "none"}, "notes_on_the_results": {"notes": ["The plasma frequency is 4.56 eV at 2° from the normal to the bc plane, 3.73 at 2° from c and 3.58 along b, with a root mean square of 3.98. On their own k-mesh, these sums have 0.51 states per eV and atom at the Fermi level.", "The resistivity times λ is 14.3 × 10⁻¹⁶ Ω m² at 5° from the normal to the bc plane, 19.4 at 5° from c and 20.6 along b, with a harmonic mean of 17.6."]}, "run_times": {"this_property": ["r²SCAN single point with band energies, 13 runs (12 atoms, 160 k-points): from 10 s (bands at 88 k-points) to 44 s (bands at 1,061 k-points) on 16 vCPUs, summing to 6.1 min.", "BoltzTraP2, band interpolation and Boltzmann transport, 4 runs (12 atoms, 8 bands): from 4 s (88 irreducible k-points) to 13 s (1,552 irreducible k-points) on 4 vCPUs (Intel Xeon), summing to 26 s.", "BoltzTraP2, band interpolation and Boltzmann transport (12 atoms, 8 bands, 4,244 irreducible k-points): 51 s on 32 vCPUs (AMD EPYC).", "Together these used 2.1 vCPU-hours."]}}